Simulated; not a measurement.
{"formula": "Ag2GaBS4", "space_group": "I-4", "property": "surface energy and band edges", "of": {"face": "(1 0 2)", "terminations": ["half a plane of S, with 2 S at 1.32 Å beneath it as cut", "half a plane of S, with Ag2GaBS at 0.32 Å beneath it as cut"]}, "method": {"name": "r²SCAN on a slab", "program": "dft"}, "notes": ["The cut leaves half of one plane on each side, and a face that ends in a whole plane can have very different values.", "The cut breaks 6.0 Ag–S (2.52 to 2.60 Å), 3.0 Ga–S (2.29 Å) and 1.8 B–S (1.94 Å) bonds per nm², for the two new faces together.", "The slab's two sides differ, so its energy and stress are their means, and any pair of numbers is in the order of the terminations.", "The slab is bare and stoichiometric. A learned potential (PET-OMat) chose its cut.", "The remaining notes are on the crystal's structure and ground state.", "r²SCAN puts Cu's and Ag's filled d levels too high, so such a compound's gap is typically 0.6 to 1.1 eV too narrow, and can close."], "caution": "Some of these results are doubtful; see the notes after them.", "values": {"mean_surface_energy_J_per_m2": null, "ionisation_energy_eV": null, "electron_affinity_eV": null}, "structure": {"cell": {"a": 5.611, "c": 9.543}, "sites": [["Ag", "2a", 0, 0, 0], ["Ag", "2c", 0, 0.5, 0.25], ["Ga", "2b", 0, 0, 0.5], ["B", "2d", 0, 0.5, 0.75], ["S", "8g", 0.1853, 0.2802, 0.637]], "relaxed_in": "r²SCAN", "starting_structure": "a calculated one from the Alexandria database", "slab": {"atoms": 144, "thickness_A": 16.4, "surface_cell": {"a": 5.61, "b": 29.46, "gamma": 90.0}}}, "ground_state": {"method": "r²SCAN", "program": "dft", "energy_above_hull_meV_per_atom": 20, "magnetic_order": "none"}, "notes_on_the_results": {"notes": ["As cut, the slab has an electric field inside, from a polar cut or from charge that passes between its sides, and it wasn't relaxed. Another termination of this face needn't have one. Such a field tilts a slab's levels, and makes its energy depend on its thickness. So its figures are unreliable, and none is given as a value."], "on_the_method": {"known_error": "None applies, since it gives no value."}}, "run_times": {"this_property": ["The learned potential PET-OMat, first guess at the structure, which DFT may not use (8 atoms): 8 s on 4 vCPUs (AMD EPYC).", "The learned potential PET-OMat, screening and relaxations of candidate slabs, 3 runs (at most 128 atoms): from 1.7 min (1 face) to 8.5 min (13 faces) on 16 vCPUs (AMD EPYC), summing to 12 min.", "r²SCAN single point, 12 runs: from 13 s (24 atoms, 16 k-points, cell with vacuum) to 9.7 min (144 atoms, 20 k-points, cell with vacuum) on 16 vCPUs (AMD EPYC), summing to 19 min.", "r²SCAN single point, 7 runs: from 11 s (8 atoms, 112 k-points) to 58 s (24 atoms, 16 k-points, cell with vacuum) on 4 vCPUs, summing to 2.5 min.", "r²SCAN relaxation in a fixed cell, 6 runs (cell with vacuum): from 11 s (24 atoms, 9 k-points, 5 steps) to 66 s (72 atoms, 6 k-points, 6 steps) on 16 vCPUs (AMD EPYC), summing to 3.1 min.", "r²SCAN single point with band energies, 3 runs (cell with vacuum): from 56 s (40 atoms, 16 k-points, bands at 29 k-points) to 2.3 min (72 atoms, 8 k-points, bands at 22 k-points) on 16 vCPUs (AMD EPYC), summing to 4.2 min.", "r²SCAN single point with band energies (8 atoms, 4×4×4 k-mesh, bands at 1 k-point): 7 s on 4 vCPUs (AMD EPYC).", "HSE06 single point with band energies (8 atoms, 4×4×4 k-mesh, bands at 1 k-point): 45 s on 16 vCPUs (Intel Xeon).", "HSE06 single point, 3 runs (cell with vacuum): from 2.6 min (24 atoms, 4 k-points) to 7.4 min (48 atoms, 3 k-points) on 16 vCPUs (AMD EPYC), summing to 15 min.", "Together these used 15 vCPU-hours.", "These runs were for 4 cuts of its faces together."]}}